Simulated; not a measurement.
{"series": "Responses to fields and strains: GaN with 8 X on cation sites and 8 Ti on cation sites, in a cell of 48 formula units, as a film at -2% strain", "what_changes": "the element X", "about": "These values are gathered from the members' own records, and the series may have further members that aren't given here. A pair of members is compared in the methods that have both. The methods disagree on it if two put it in opposite orders, each by more than any stated margin, and it's otherwise too close to tell if one is within that margin. Signs are counted likewise. A percentage is null where the mean size is within the margin. Agreement between methods doesn't show that they're right.", "quantities": [{"quantity": "the wurtzite phase's static permittivity along c", "methods_and_checks": ["DFT, for one domain at 0 K, from structures that the learned potential PET-MAD proposed. Each functional has its own relaxations. Against measurements, the static permittivity of stress-free cells in r²SCAN+rVV10 had errors of +0 to +1% (2 values) in GaN."], "members": [{"member": "Mg", "r²SCAN+rVV10": 11.88, "r²SCAN": 11.99, "PBEsol": 12.74, "LDA": 12.33}, {"member": "Ca", "r²SCAN+rVV10": 13.24, "r²SCAN": 13.43, "PBEsol": 14.09, "LDA": 13.62}, {"member": "Zn", "r²SCAN+rVV10": 12.5, "r²SCAN": 12.63, "PBEsol": 13.41, "LDA": 12.96}], "agreement": {"margin": 0.05, "all methods": {"on_each_member's_sign": {"agree": 3, "disagree": 0}, "on_each_pair's_order": {"agree": 3, "disagree": 0}}, "r²SCAN against r²SCAN+rVV10": {"on_each_member's_sign": {"agree": 3, "disagree": 0}, "on_each_pair's_order": {"agree": 3, "disagree": 0}, "mean_difference": 0.143, "mean_absolute_difference_as_percent_of_the_mean_size": 1.1, "mean_absolute_difference_in_changes_between_members_as_percent_of_their_mean_size": 5.9}, "PBEsol against r²SCAN+rVV10": {"on_each_member's_sign": {"agree": 3, "disagree": 0}, "on_each_pair's_order": {"agree": 3, "disagree": 0}, "mean_difference": 0.873, "mean_absolute_difference_as_percent_of_the_mean_size": 7.0, "mean_absolute_difference_in_changes_between_members_as_percent_of_their_mean_size": 4.4}, "LDA against r²SCAN+rVV10": {"on_each_member's_sign": {"agree": 3, "disagree": 0}, "on_each_pair's_order": {"agree": 3, "disagree": 0}, "mean_difference": 0.43, "mean_absolute_difference_as_percent_of_the_mean_size": 3.4, "mean_absolute_difference_in_changes_between_members_as_percent_of_their_mean_size": 5.9}}}, {"quantity": "the wurtzite phase's e33, in C/m²", "methods_and_checks": ["DFT, for one domain at 0 K, from structures that the learned potential PET-MAD proposed. Each functional has its own relaxations. This quantity wasn't checked against measurements in GaN."], "members": [{"member": "Mg", "r²SCAN+rVV10": 0.74, "r²SCAN": 0.67, "PBEsol": 0.72, "LDA": 0.8}, {"member": "Ca", "r²SCAN+rVV10": 0.76, "r²SCAN": 0.66, "PBEsol": 0.73, "LDA": 0.84}, {"member": "Zn", "r²SCAN+rVV10": 0.59, "r²SCAN": 0.52, "PBEsol": 0.57, "LDA": 0.65}], "agreement": {"margin": 0.015, "all methods": {"on_each_member's_sign": {"agree": 3, "disagree": 0}, "on_each_pair's_order": {"agree": 2, "disagree": 0, "too_close_to_tell": 1}}, "r²SCAN against r²SCAN+rVV10": {"on_each_member's_sign": {"agree": 3, "disagree": 0}, "on_each_pair's_order": {"agree": 2, "disagree": 0, "too_close_to_tell": 1}, "mean_difference": -0.08, "mean_absolute_difference_as_percent_of_the_mean_size": 11.5, "mean_absolute_difference_in_changes_between_members_as_percent_of_their_mean_size": 17.6}, "PBEsol against r²SCAN+rVV10": {"on_each_member's_sign": {"agree": 3, "disagree": 0}, "on_each_pair's_order": {"agree": 2, "disagree": 0, "too_close_to_tell": 1}, "mean_difference": -0.0233, "mean_absolute_difference_as_percent_of_the_mean_size": 3.3, "mean_absolute_difference_in_changes_between_members_as_percent_of_their_mean_size": 5.9}, "LDA against r²SCAN+rVV10": {"on_each_member's_sign": {"agree": 3, "disagree": 0}, "on_each_pair's_order": {"agree": 3, "disagree": 0}, "mean_difference": 0.0667, "mean_absolute_difference_as_percent_of_the_mean_size": 9.6, "mean_absolute_difference_in_changes_between_members_as_percent_of_their_mean_size": 11.8}}}, {"quantity": "the wurtzite phase's d33 with its plane clamped, in pm/V", "methods_and_checks": ["DFT, for one domain at 0 K, from structures that the learned potential PET-MAD proposed. Each functional has its own relaxations. This quantity wasn't checked against measurements in GaN."], "members": [{"member": "Mg", "r²SCAN+rVV10": 2.18, "r²SCAN": 1.99, "PBEsol": 2.28, "LDA": 2.37}, {"member": "Ca", "r²SCAN+rVV10": 2.76, "r²SCAN": 2.41, "PBEsol": 2.78, "LDA": 3.0}, {"member": "Zn", "r²SCAN+rVV10": 1.61, "r²SCAN": 1.43, "PBEsol": 1.65, "LDA": 1.75}], "agreement": {"margin": 0.05, "all methods": {"on_each_member's_sign": {"agree": 3, "disagree": 0}, "on_each_pair's_order": {"agree": 3, "disagree": 0}}, "r²SCAN against r²SCAN+rVV10": {"on_each_member's_sign": {"agree": 3, "disagree": 0}, "on_each_pair's_order": {"agree": 3, "disagree": 0}, "mean_difference": -0.24, "mean_absolute_difference_as_percent_of_the_mean_size": 11.0, "mean_absolute_difference_in_changes_between_members_as_percent_of_their_mean_size": 14.8}, "PBEsol against r²SCAN+rVV10": {"on_each_member's_sign": {"agree": 3, "disagree": 0}, "on_each_pair's_order": {"agree": 3, "disagree": 0}, "mean_difference": 0.0533, "mean_absolute_difference_as_percent_of_the_mean_size": 2.4, "mean_absolute_difference_in_changes_between_members_as_percent_of_their_mean_size": 7.0}, "LDA against r²SCAN+rVV10": {"on_each_member's_sign": {"agree": 3, "disagree": 0}, "on_each_pair's_order": {"agree": 3, "disagree": 0}, "mean_difference": 0.19, "mean_absolute_difference_as_percent_of_the_mean_size": 8.7, "mean_absolute_difference_in_changes_between_members_as_percent_of_their_mean_size": 8.7}}}, {"quantity": "the wurtzite phase's thickness coupling kt², in %", "methods_and_checks": ["DFT, for one domain at 0 K, from structures that the learned potential PET-MAD proposed. Each functional has its own relaxations. This quantity wasn't checked against measurements in GaN."], "members": [{"member": "Mg", "r²SCAN+rVV10": 1.5, "r²SCAN": 1.2, "PBEsol": 1.4, "LDA": 1.7}, {"member": "Ca", "r²SCAN+rVV10": 1.8, "r²SCAN": 1.3, "PBEsol": 1.6, "LDA": 2.0}, {"member": "Zn", "r²SCAN+rVV10": 0.8, "r²SCAN": 0.7, "PBEsol": 0.8, "LDA": 1.0}], "agreement": {"margin": 0.15, "all methods": {"on_each_member's_sign": {"agree": 3, "disagree": 0}, "on_each_pair's_order": {"agree": 2, "disagree": 0, "too_close_to_tell": 1}}, "r²SCAN against r²SCAN+rVV10": {"on_each_member's_sign": {"agree": 3, "disagree": 0}, "on_each_pair's_order": {"agree": 2, "disagree": 0, "too_close_to_tell": 1}, "mean_difference": -0.3, "mean_absolute_difference_as_percent_of_the_mean_size": 22.0, "mean_absolute_difference_in_changes_between_members_as_percent_of_their_mean_size": 40.0}, "PBEsol against r²SCAN+rVV10": {"on_each_member's_sign": {"agree": 3, "disagree": 0}, "on_each_pair's_order": {"agree": 3, "disagree": 0}, "mean_difference": -0.1, "mean_absolute_difference_as_percent_of_the_mean_size": 7.3, "mean_absolute_difference_in_changes_between_members_as_percent_of_their_mean_size": 20.0}, "LDA against r²SCAN+rVV10": {"on_each_member's_sign": {"agree": 3, "disagree": 0}, "on_each_pair's_order": {"agree": 3, "disagree": 0}, "mean_difference": 0.2, "mean_absolute_difference_as_percent_of_the_mean_size": 14.6, "mean_absolute_difference_in_changes_between_members_as_percent_of_their_mean_size": 0.0}}}, {"quantity": "the wurtzite phase's C33, in GPa", "methods_and_checks": ["DFT, for one domain at 0 K, from structures that the learned potential PET-MAD proposed. Each functional has its own relaxations. Against measurements, the stiffness of stress-free cells in r²SCAN+rVV10 had errors of −2 to +5% (5 values) in GaN."], "members": [{"member": "Mg", "r²SCAN+rVV10": 337.0, "r²SCAN": 334.0, "PBEsol": 318.0, "LDA": 338.0}, {"member": "Ca", "r²SCAN+rVV10": 277.0, "r²SCAN": 274.0, "PBEsol": 263.0, "LDA": 280.0}, {"member": "Zn", "r²SCAN+rVV10": 366.0, "r²SCAN": 361.0, "PBEsol": 347.0, "LDA": 372.0}], "agreement": {"margin": 1.5, "all methods": {"on_each_member's_sign": {"agree": 3, "disagree": 0}, "on_each_pair's_order": {"agree": 3, "disagree": 0}}, "r²SCAN against r²SCAN+rVV10": {"on_each_member's_sign": {"agree": 3, "disagree": 0}, "on_each_pair's_order": {"agree": 3, "disagree": 0}, "mean_difference": -3.67, "mean_absolute_difference_as_percent_of_the_mean_size": 1.1, "mean_absolute_difference_in_changes_between_members_as_percent_of_their_mean_size": 2.2}, "PBEsol against r²SCAN+rVV10": {"on_each_member's_sign": {"agree": 3, "disagree": 0}, "on_each_pair's_order": {"agree": 3, "disagree": 0}, "mean_difference": -17.3, "mean_absolute_difference_as_percent_of_the_mean_size": 5.3, "mean_absolute_difference_in_changes_between_members_as_percent_of_their_mean_size": 5.6}, "LDA against r²SCAN+rVV10": {"on_each_member's_sign": {"agree": 3, "disagree": 0}, "on_each_pair's_order": {"agree": 3, "disagree": 0}, "mean_difference": 3.33, "mean_absolute_difference_as_percent_of_the_mean_size": 1.0, "mean_absolute_difference_in_changes_between_members_as_percent_of_their_mean_size": 5.6}}}]}